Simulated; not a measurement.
{"series": "H at one Si vacancy (at Si96, a vacancy of Si) in a stack of SiO₂ on strained Si₀.₅Ge₀.₅(001), by the number of passivating atoms", "what_changes": "the number of passivating atoms", "about": "These values are gathered from the members' own records, and the series may have further members that aren't given here. A pair of members is compared in the methods that have both. The methods disagree on it if two put it in opposite orders, each by more than any stated margin, and it's otherwise too close to tell if one is within that margin. Signs are counted likewise. A percentage is null where the mean size is within the margin. Agreement between methods doesn't show that they're right.", "quantities": [{"quantity": "the binding energy against the free atoms or radicals, in eV, with the Fermi level at mid-gap in Si₀.₅Ge₀.₅", "methods_and_checks": ["Plane-wave PAW DFT, with waves that fade out about a cutoff of 510 eV and end at 561, the one k-point (¼, ¼, ¼) and 0.01 eV of Gaussian smearing. The meta-GGA r²SCAN and the screened hybrid HSE06 each relaxed all the atoms, at a fixed lattice. The learned potential PET-MAD proposed the forms. Each defect is in its lowest held charge, and a group such as OH is whole unless a note says otherwise. A layer's band edges are calculated apart, in the same functional on a k-mesh, and lined up by the potential at its inner atoms. They are the bulk material's, and lack a thin layer's confinement, though a monolayer's are those of the lone sheet. A crystal's have r²SCAN's shift from spin–orbit coupling, which nothing else has, and a glass's lie in the tails of its bands. Against 10 measured activation energies of H₂'s reaction with dangling bonds and of the H's loss, with zero-point terms, HSE06 was 0.35 eV off on average (16% of their size). That missed our marks, but beat predicting no change between like cases. The others' mean misses were: HISS 0.36 eV (17%), r²SCAN 0.39 eV (18%). At the Si and Ge of a channel, its barriers counted from H₂ in the gas were on average 0.33 eV too low (21%), and its energies to free an H atom 0.48 eV too high (18%). Some of the measured barriers count from H₂ dissolved in the oxide, which could move that first error by 0.1 eV (6%) either way. Those are all in Si, SiGe, SiC or SiO₂, and no other material's, passivant's or step's energy was checked. r²SCAN's anharmonic X–H stretches were on average 2.6% from 12 measured ones, some of them on free surfaces. That failed our check, as it did no better between like cases than predicting no change. Against 10 measured levels of dangling bonds at Si and SiC under SiO₂, HSE06 was 0.58 eV off on average (28% of the gap). That failed our check, as it did no better between like cases than predicting no change. On Si its +1/0 levels were on average 0.31 eV too low (28%), and its 0/−1 levels 0.13 eV too high (12%). On SiC those of a C adatom over a second-layer C, which may not be the measured centre, were 2.01 eV too high (62%). Against 46 measured levels of main-group defects in bulk crystals, placed in the middle of such stacks' channels, HSE06 gave a value for 43, and was 0.13 eV off on average (7% of the gap). That missed our marks, but beat predicting no change between like cases. Against 24 measured levels of transition metals placed likewise, HSE06 was 0.18 eV off on average (13% of the gap). That passed our check. Against 9 measured levels in insulators, which are less surely assigned, HSE06 gave a value for 7, and was 0.54 eV off on average (8% of the insulator's calculated gap), mostly too low. That missed our marks, but beat predicting no change between like cases. Against 36 measured valence offsets at insulators, HSE06 was 0.73 eV off on average (36% of their size), mostly too low. That missed our marks, but beat predicting no change between like cases. HSE06's isotropic hyperfine couplings were a median of 22% from 9 measured ones. That missed our marks, but beat predicting no change between like cases. For SiO₂ on strained Si₀.₅Ge₀.₅(001), the HSE06 barrier for electrons from Si₀.₅Ge₀.₅ into amorphous SiO₂, as a mean over its interfaces, is 0.70 eV (23%) under one laboratory's measurement. On SiO₂ on strained Si₀.₅Ge₀.₅(001): The disorder of so small a cell leaves a built-in field of about 0.5 V/nm in the film, in HSE06, which shifts its levels with depth."], "members": [{"member": "H", "note": "At mid-gap HSE06 has the charge −1 when bare, and −1 with the passivant.", "HSE06": 2.9, "HISS": 3.07, "r²SCAN": 2.92}, {"member": "2 H", "note": "At mid-gap HSE06 has the charge −1 when bare, and 0 with the passivant.", "HSE06": 5.55, "HISS": 5.98, "r²SCAN": 5.58}, {"member": "3 H", "note": "At mid-gap HSE06 has the charge −1 when bare, and −1 with the passivant.", "HSE06": 7.38, "HISS": 7.86, "r²SCAN": 7.6}, {"member": "4 H", "note": "At mid-gap HSE06 has the charge −1 when bare, and 0 with the passivant.", "HSE06": 10.09, "HISS": 10.66, "r²SCAN": 10.3}], "agreement": {"margin": 0.05, "all methods": {"on_each_member's_sign": {"agree": 4, "disagree": 0}, "on_each_pair's_order": {"agree": 6, "disagree": 0}}, "HISS against HSE06": {"on_each_member's_sign": {"agree": 4, "disagree": 0}, "on_each_pair's_order": {"agree": 6, "disagree": 0}, "mean_difference": 0.413, "mean_absolute_difference_as_percent_of_the_mean_size": 6.4, "mean_absolute_difference_in_changes_between_members_as_percent_of_their_mean_size": 5.3}, "r²SCAN against HSE06": {"on_each_member's_sign": {"agree": 4, "disagree": 0}, "on_each_pair's_order": {"agree": 6, "disagree": 0}, "mean_difference": 0.12, "mean_absolute_difference_as_percent_of_the_mean_size": 1.9, "mean_absolute_difference_in_changes_between_members_as_percent_of_their_mean_size": 3.3}}}, {"quantity": "the energy that passivation takes up, in eV, with atoms exchanged with their elements and the Fermi level at mid-gap in Si₀.₅Ge₀.₅", "methods_and_checks": ["Plane-wave PAW DFT, with waves that fade out about a cutoff of 510 eV and end at 561, the one k-point (¼, ¼, ¼) and 0.01 eV of Gaussian smearing. The meta-GGA r²SCAN and the screened hybrid HSE06 each relaxed all the atoms, at a fixed lattice. The learned potential PET-MAD proposed the forms. Each defect is in its lowest held charge, and a group such as OH is whole unless a note says otherwise. A layer's band edges are calculated apart, in the same functional on a k-mesh, and lined up by the potential at its inner atoms. They are the bulk material's, and lack a thin layer's confinement, though a monolayer's are those of the lone sheet. A crystal's have r²SCAN's shift from spin–orbit coupling, which nothing else has, and a glass's lie in the tails of its bands. Against 10 measured activation energies of H₂'s reaction with dangling bonds and of the H's loss, with zero-point terms, HSE06 was 0.35 eV off on average (16% of their size). That missed our marks, but beat predicting no change between like cases. The others' mean misses were: HISS 0.36 eV (17%), r²SCAN 0.39 eV (18%). At the Si and Ge of a channel, its barriers counted from H₂ in the gas were on average 0.33 eV too low (21%), and its energies to free an H atom 0.48 eV too high (18%). Some of the measured barriers count from H₂ dissolved in the oxide, which could move that first error by 0.1 eV (6%) either way. Those are all in Si, SiGe, SiC or SiO₂, and no other material's, passivant's or step's energy was checked. r²SCAN's anharmonic X–H stretches were on average 2.6% from 12 measured ones, some of them on free surfaces. That failed our check, as it did no better between like cases than predicting no change. Against 10 measured levels of dangling bonds at Si and SiC under SiO₂, HSE06 was 0.58 eV off on average (28% of the gap). That failed our check, as it did no better between like cases than predicting no change. On Si its +1/0 levels were on average 0.31 eV too low (28%), and its 0/−1 levels 0.13 eV too high (12%). On SiC those of a C adatom over a second-layer C, which may not be the measured centre, were 2.01 eV too high (62%). Against 46 measured levels of main-group defects in bulk crystals, placed in the middle of such stacks' channels, HSE06 gave a value for 43, and was 0.13 eV off on average (7% of the gap). That missed our marks, but beat predicting no change between like cases. Against 24 measured levels of transition metals placed likewise, HSE06 was 0.18 eV off on average (13% of the gap). That passed our check. Against 9 measured levels in insulators, which are less surely assigned, HSE06 gave a value for 7, and was 0.54 eV off on average (8% of the insulator's calculated gap), mostly too low. That missed our marks, but beat predicting no change between like cases. Against 36 measured valence offsets at insulators, HSE06 was 0.73 eV off on average (36% of their size), mostly too low. That missed our marks, but beat predicting no change between like cases. HSE06's isotropic hyperfine couplings were a median of 22% from 9 measured ones. That missed our marks, but beat predicting no change between like cases. For SiO₂ on strained Si₀.₅Ge₀.₅(001), the HSE06 barrier for electrons from Si₀.₅Ge₀.₅ into amorphous SiO₂, as a mean over its interfaces, is 0.70 eV (23%) under one laboratory's measurement. On SiO₂ on strained Si₀.₅Ge₀.₅(001): The disorder of so small a cell leaves a built-in field of about 0.5 V/nm in the film, in HSE06, which shifts its levels with depth."], "members": [{"member": "H", "note": "At mid-gap HSE06 has the charge −1 when bare, and −1 with the passivant.", "HSE06": -0.64, "HISS": -0.81, "r²SCAN": -0.59}, {"member": "2 H", "note": "At mid-gap HSE06 has the charge −1 when bare, and 0 with the passivant.", "HISS": -1.45}, {"member": "3 H", "note": "At mid-gap HSE06 has the charge −1 when bare, and −1 with the passivant.", "HSE06": -0.59, "r²SCAN": -0.6}, {"member": "4 H", "note": "At mid-gap HSE06 has the charge −1 when bare, and 0 with the passivant.", "HISS": -1.61}]}, {"quantity": "the level +1/0 with the passivant, in eV over the valence edge of Si₀.₅Ge₀.₅", "methods_and_checks": ["Plane-wave PAW DFT, with waves that fade out about a cutoff of 510 eV and end at 561, the one k-point (¼, ¼, ¼) and 0.01 eV of Gaussian smearing. The meta-GGA r²SCAN and the screened hybrid HSE06 each relaxed all the atoms, at a fixed lattice. The learned potential PET-MAD proposed the forms. Each defect is in its lowest held charge, and a group such as OH is whole unless a note says otherwise. A layer's band edges are calculated apart, in the same functional on a k-mesh, and lined up by the potential at its inner atoms. They are the bulk material's, and lack a thin layer's confinement, though a monolayer's are those of the lone sheet. A crystal's have r²SCAN's shift from spin–orbit coupling, which nothing else has, and a glass's lie in the tails of its bands. Against 10 measured activation energies of H₂'s reaction with dangling bonds and of the H's loss, with zero-point terms, HSE06 was 0.35 eV off on average (16% of their size). That missed our marks, but beat predicting no change between like cases. The others' mean misses were: HISS 0.36 eV (17%), r²SCAN 0.39 eV (18%). At the Si and Ge of a channel, its barriers counted from H₂ in the gas were on average 0.33 eV too low (21%), and its energies to free an H atom 0.48 eV too high (18%). Some of the measured barriers count from H₂ dissolved in the oxide, which could move that first error by 0.1 eV (6%) either way. Those are all in Si, SiGe, SiC or SiO₂, and no other material's, passivant's or step's energy was checked. r²SCAN's anharmonic X–H stretches were on average 2.6% from 12 measured ones, some of them on free surfaces. That failed our check, as it did no better between like cases than predicting no change. Against 10 measured levels of dangling bonds at Si and SiC under SiO₂, HSE06 was 0.58 eV off on average (28% of the gap). That failed our check, as it did no better between like cases than predicting no change. On Si its +1/0 levels were on average 0.31 eV too low (28%), and its 0/−1 levels 0.13 eV too high (12%). On SiC those of a C adatom over a second-layer C, which may not be the measured centre, were 2.01 eV too high (62%). Against 46 measured levels of main-group defects in bulk crystals, placed in the middle of such stacks' channels, HSE06 gave a value for 43, and was 0.13 eV off on average (7% of the gap). That missed our marks, but beat predicting no change between like cases. Against 24 measured levels of transition metals placed likewise, HSE06 was 0.18 eV off on average (13% of the gap). That passed our check. Against 9 measured levels in insulators, which are less surely assigned, HSE06 gave a value for 7, and was 0.54 eV off on average (8% of the insulator's calculated gap), mostly too low. That missed our marks, but beat predicting no change between like cases. Against 36 measured valence offsets at insulators, HSE06 was 0.73 eV off on average (36% of their size), mostly too low. That missed our marks, but beat predicting no change between like cases. HSE06's isotropic hyperfine couplings were a median of 22% from 9 measured ones. That missed our marks, but beat predicting no change between like cases. For SiO₂ on strained Si₀.₅Ge₀.₅(001), the HSE06 barrier for electrons from Si₀.₅Ge₀.₅ into amorphous SiO₂, as a mean over its interfaces, is 0.70 eV (23%) under one laboratory's measurement. On SiO₂ on strained Si₀.₅Ge₀.₅(001): The disorder of so small a cell leaves a built-in field of about 0.5 V/nm in the film, in HSE06, which shifts its levels with depth."], "members": [{"member": "H", "HSE06": -0.22, "HISS": -0.14, "TASK": -0.43, "r²SCAN": -0.33}, {"member": "3 H", "HSE06": 0.24, "HISS": 0.34, "TASK": -0.02, "r²SCAN": 0.01}], "agreement": {"margin": 0.05, "HISS against HSE06": {"on_each_member's_sign": {"agree": 2, "disagree": 0}, "on_each_pair's_order": {"agree": 1, "disagree": 0}, "mean_difference": 0.09, "mean_absolute_difference_as_percent_of_the_mean_size": 39.1, "mean_absolute_difference_in_changes_between_members_as_percent_of_their_mean_size": 4.3}, "TASK against HSE06": {"on_each_member's_sign": {"agree": 1, "disagree": 0, "too_close_to_tell": 1}, "on_each_pair's_order": {"agree": 1, "disagree": 0}, "mean_difference": -0.235, "mean_absolute_difference_as_percent_of_the_mean_size": 102.2, "mean_absolute_difference_in_changes_between_members_as_percent_of_their_mean_size": 10.9}, "r²SCAN against HSE06": {"on_each_member's_sign": {"agree": 1, "disagree": 0, "too_close_to_tell": 1}, "on_each_pair's_order": {"agree": 1, "disagree": 0}, "mean_difference": -0.17, "mean_absolute_difference_as_percent_of_the_mean_size": 73.9, "mean_absolute_difference_in_changes_between_members_as_percent_of_their_mean_size": 26.1}}}, {"quantity": "the level 0/−1 with the passivant, in eV over the valence edge of Si₀.₅Ge₀.₅", "methods_and_checks": ["Plane-wave PAW DFT, with waves that fade out about a cutoff of 510 eV and end at 561, the one k-point (¼, ¼, ¼) and 0.01 eV of Gaussian smearing. The meta-GGA r²SCAN and the screened hybrid HSE06 each relaxed all the atoms, at a fixed lattice. The learned potential PET-MAD proposed the forms. Each defect is in its lowest held charge, and a group such as OH is whole unless a note says otherwise. A layer's band edges are calculated apart, in the same functional on a k-mesh, and lined up by the potential at its inner atoms. They are the bulk material's, and lack a thin layer's confinement, though a monolayer's are those of the lone sheet. A crystal's have r²SCAN's shift from spin–orbit coupling, which nothing else has, and a glass's lie in the tails of its bands. Against 10 measured activation energies of H₂'s reaction with dangling bonds and of the H's loss, with zero-point terms, HSE06 was 0.35 eV off on average (16% of their size). That missed our marks, but beat predicting no change between like cases. The others' mean misses were: HISS 0.36 eV (17%), r²SCAN 0.39 eV (18%). At the Si and Ge of a channel, its barriers counted from H₂ in the gas were on average 0.33 eV too low (21%), and its energies to free an H atom 0.48 eV too high (18%). Some of the measured barriers count from H₂ dissolved in the oxide, which could move that first error by 0.1 eV (6%) either way. Those are all in Si, SiGe, SiC or SiO₂, and no other material's, passivant's or step's energy was checked. r²SCAN's anharmonic X–H stretches were on average 2.6% from 12 measured ones, some of them on free surfaces. That failed our check, as it did no better between like cases than predicting no change. Against 10 measured levels of dangling bonds at Si and SiC under SiO₂, HSE06 was 0.58 eV off on average (28% of the gap). That failed our check, as it did no better between like cases than predicting no change. On Si its +1/0 levels were on average 0.31 eV too low (28%), and its 0/−1 levels 0.13 eV too high (12%). On SiC those of a C adatom over a second-layer C, which may not be the measured centre, were 2.01 eV too high (62%). Against 46 measured levels of main-group defects in bulk crystals, placed in the middle of such stacks' channels, HSE06 gave a value for 43, and was 0.13 eV off on average (7% of the gap). That missed our marks, but beat predicting no change between like cases. Against 24 measured levels of transition metals placed likewise, HSE06 was 0.18 eV off on average (13% of the gap). That passed our check. Against 9 measured levels in insulators, which are less surely assigned, HSE06 gave a value for 7, and was 0.54 eV off on average (8% of the insulator's calculated gap), mostly too low. That missed our marks, but beat predicting no change between like cases. Against 36 measured valence offsets at insulators, HSE06 was 0.73 eV off on average (36% of their size), mostly too low. That missed our marks, but beat predicting no change between like cases. HSE06's isotropic hyperfine couplings were a median of 22% from 9 measured ones. That missed our marks, but beat predicting no change between like cases. For SiO₂ on strained Si₀.₅Ge₀.₅(001), the HSE06 barrier for electrons from Si₀.₅Ge₀.₅ into amorphous SiO₂, as a mean over its interfaces, is 0.70 eV (23%) under one laboratory's measurement. On SiO₂ on strained Si₀.₅Ge₀.₅(001): The disorder of so small a cell leaves a built-in field of about 0.5 V/nm in the film, in HSE06, which shifts its levels with depth."], "members": [{"member": "H", "HSE06": 0.19, "HISS": 0.45, "TASK": 0.09, "r²SCAN": 0.04}, {"member": "2 H", "note": "In HSE06 these two charges are never the lowest together.", "HSE06": 1.29, "HISS": 1.55, "TASK": 1.12, "r²SCAN": 0.98}, {"member": "3 H", "HSE06": 0.29, "HISS": 0.66, "TASK": 0.09, "r²SCAN": 0.09}], "agreement": {"margin": 0.05, "HISS against HSE06": {"on_each_member's_sign": {"agree": 3, "disagree": 0}, "on_each_pair's_order": {"agree": 3, "disagree": 0}, "mean_difference": 0.297, "mean_absolute_difference_as_percent_of_the_mean_size": 50.3, "mean_absolute_difference_in_changes_between_members_as_percent_of_their_mean_size": 10.0}, "TASK against HSE06": {"on_each_member's_sign": {"agree": 3, "disagree": 0}, "on_each_pair's_order": {"agree": 2, "disagree": 0, "too_close_to_tell": 1}, "mean_difference": -0.157, "mean_absolute_difference_as_percent_of_the_mean_size": 26.6, "mean_absolute_difference_in_changes_between_members_as_percent_of_their_mean_size": 9.1}, "r²SCAN against HSE06": {"on_each_member's_sign": {"agree": 2, "disagree": 0, "too_close_to_tell": 1}, "on_each_pair's_order": {"agree": 2, "disagree": 0, "too_close_to_tell": 1}, "mean_difference": -0.22, "mean_absolute_difference_as_percent_of_the_mean_size": 37.3, "mean_absolute_difference_in_changes_between_members_as_percent_of_their_mean_size": 14.5}}}]}